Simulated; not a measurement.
{"formula": "CuNbS3", "space_group": "Pnma", "property": "point defect", "of": {"defect": "interstitial Nb"}, "method": {"name": "HSE06 supercell at one k-point, with the atoms held where r²SCAN left them after a search in PBEsol, and corrected for its size", "program": "VASP 6.6.1, with our DFT code for the band gap and the permittivities, and pydefect 0.10.1 for the correction"}, "notes": ["Charges from +5 to −1 were calculated, in a supercell of 60 atoms whose images lie 9.5 Å apart. There, at one mean-value k-point, away from Γ, VASP relaxed 21 defect structures with PBEsol, and then, with r²SCAN, the best at each charge that the defect held. A relaxation stops, often at its first step in the second functional, once it is predicted to gain under 4 meV more in the first or 8 meV in the second, and that gain is counted. One that runs out of steps may have up to 50 meV left. The size correction (after Kumagai and Oba) uses a static permittivity of 9 to 55 by axis, from our DFT code's perturbation theory with r²SCAN. That functional gives this crystal a direct gap of only 0.54 eV, so the permittivity is a rough one, from a coarse k-mesh that avoids the points of high symmetry.", "VASP then ran HSE06 on five of the defect's structures and on the perfect cell, with the atoms held. Those are the states that were stable in r²SCAN or might become so, with any other spin that lay lowest in PBEsol but that neither of the two could hold, and the hybrid hasn't tested any other charge. The valence-band top is the perfect cell's highest level, moved by r²SCAN's step from its k-point to the true top, and the gap of 1.0 eV is HSE06's by our DFT code.", "Each charge's spin was chosen at a k-point that splits degenerate levels, and in PBEsol unless another came close there, so a higher one may be the true one. Only its likeliest places were calculated, so a lower one may have been missed. Only the nearest neighbours are listed, so longer bonds may be left out.", "The remaining notes are on the crystal's structure and ground state.", "r²SCAN puts Cu's and Ag's filled d levels too high, so such a compound's gap is typically 0.6 to 1.1 eV too narrow, and can close."], "caution": "Some of these results are doubtful; see the notes after them.", "values": {"host_band_gap_eV": 1.01, "stable_charges": [4, 3, 2, 1, 0], "further_charges_may_be_stable": true, "transition_levels": [{"charges": "+4/+3", "above_valence_band_eV": 0.35, "below_conduction_band_eV": 0.67}, {"charges": "+3/+2", "above_valence_band_eV": null, "below_conduction_band_eV": null}, {"charges": "+2/+1", "above_valence_band_eV": null, "below_conduction_band_eV": null}, {"charges": "+1/0", "above_valence_band_eV": null, "below_conduction_band_eV": null}]}, "structure": {"cell": {"a": 9.542, "b": 3.512, "c": 11.926}, "sites": [["Cu", "4c", 0.2287, 0.25, 0.2132], ["Nb", "4c", 0.3944, 0.25, 0.8657], ["S", "4c", 0.277, 0.25, 0.3988], ["S", "4c", 0.4182, 0.25, 0.0986], ["S", "4c", 0.4157, 0.25, 0.6748]], "relaxed_in": "r²SCAN", "starting_structure": "a calculated one from the Open Quantum Materials Database"}, "ground_state": {"method": "r²SCAN", "program": "our DFT code", "energy_above_hull_meV_per_atom": 0, "magnetic_order": "none"}, "notes_on_the_results": {"notes": ["A carrier is widely spread in the hybrid. In so small a cell its exchange with itself and the size correction then make its level too deep, so that isn't settled.", "As the Fermi level rises through the gap, the defect's charge goes from +4 to +3, then +2, then +1, then 0. (+4/+3) lies 0.35 eV above the valence-band top and 0.67 eV below the conduction-band bottom. (+3/+2) isn't settled, and came out 0.65 eV above the valence-band top and 0.37 eV below the conduction-band bottom. (+2/+1) isn't settled, and came out 0.84 eV above the valence-band top and 0.17 eV below the conduction-band bottom. (+1/0) isn't settled: at a charge of 0, a further electron may well be held like the one before it, but this method can't show by how much. It isn't known whether the defect can turn negative.", "Counting from the valence-band top, the study from r²SCAN's energies, in the same gap, has (+5/+4) at 0.25 eV; (+4/+3) at 0.52 eV; (+3/+1) not settled; (+1/0) not settled. Not all of that study's levels are settled.", "At a charge of +3, with two unpaired electrons and 62% of the atoms' spin on one Nb, it has 6 S at 2.55 to 2.67 Å and 1 Cu at 2.99 Å. At a charge of +2, with three unpaired electrons and 49% of the atoms' spin on one Nb, it has 6 S at 2.57 to 2.69 Å and 1 Cu at 2.99 Å. At a charge of +4, with one unpaired electron and 69% of the atoms' spin on one Nb, it has 6 S at 2.54 to 2.63 Å and 1 Cu at 3.01 Å. At a charge of +1, with two unpaired electrons and 42% of the atoms' spin on one Nb, it has 6 S at 2.50 to 2.70 Å and 1 Cu at 2.98 Å.", "At a charge of +2 and +1 a carrier has a wide orbital, which in so small a cell gains up to 0.11 eV too much by exchange with itself, so it may be bound that much less.", "Where Nb has a partly filled d or f shell, its levels are less sure, since its structures and spins come from semilocal functionals, and a hybrid too can misplace such a shell. Not every starting structure settled in the search for a distortion that traps an electron at a charge of +5, so a lower state at a charge of +4 may have been missed."], "on_the_method": {"known_error": "This sort of defect wasn't checked systematically, but donors' levels deeper than 0.1 eV were 0.3 eV from measured ones on average, and anion vacancies' 0.5 eV."}}, "run_times": {"this_property": ["Our DFT code, r²SCAN single point (20 atoms, 24 k-points): 18 s on 4 vCPUs (Intel Xeon).", "Our DFT code, HSE06 single point with band energies (20 atoms, 48 k-points, bands at 3 k-points): 2.5 min on 32 vCPUs (Intel Xeon).", "Our DFT code, r²SCAN single point with band energies (20 atoms, 48 k-points, bands at 4 k-points): 21 s on 4 vCPUs (Intel Xeon).", "Our DFT code, r²SCAN DFPT permittivity and Born charges with their ground state (20 atoms, 24 k-points): 5.8 min on 16 vCPUs (Intel Xeon).", "Our DFT code, r²SCAN DFPT Γ-point phonons with their ground state (20 atoms, 24 k-points): 45 min on 16 vCPUs (Intel Xeon).", "pydefect, finite-size charge corrections, 33 runs: 2 to 4 s each on 4 vCPUs (AMD EPYC), summing to 83 s.", "Its runs, timed or not, include those on the perfect crystal, and the semilocal search for the defect's structures."]}}